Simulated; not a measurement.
{"formula": "MgCoBO4", "space_group": "Pnma", "property": "point defect", "of": {"defect": "B vacancy"}, "method": {"name": "r²SCAN supercell at one k-point, searched from several starting structures in PBEsol, corrected for its size, and set against HSE06's band edges", "program": "VASP 6.6.1, with our DFT code for the band edges and the permittivity, and pydefect 0.10.1 for the correction"}, "notes": ["Charges from +1 to −3 were calculated, in a supercell of 112 atoms whose images lie 10.3 Å apart. There, at one mean-value k-point, away from Γ, VASP relaxed 39 defect structures with PBEsol, and then, with r²SCAN, the best at each charge that the defect held. A relaxation stops, often at its first step in the second functional, once it is predicted to gain under 4 meV more in the first or 8 meV in the second, and that gain is counted. One that runs out of steps may have up to 50 meV left. The size correction (after Kumagai and Oba) uses a static permittivity of 6.6 to 9.0 by axis.", "The remaining notes are on the crystal's structure and ground state.", "The gap in r²SCAN is typically 20 to 30% too narrow, by our tests."], "caution": "Some of these results are doubtful; see the notes after them.", "structure": {"cell": {"a": 9.837, "b": 5.682, "c": 4.319}, "sites": [["Mg", "4c", 0.2264, 0.25, 0.4898], ["Co", "4a", 0, 0, 0], ["B", "4c", 0.414, 0.25, 0.9151], ["O", "4c", 0.0532, 0.25, 0.7426], ["O", "4c", 0.4173, 0.25, 0.2526], ["O", "8d", 0.1501, 0.5398, 0.2782]], "relaxed_in": "r²SCAN", "starting_structure": "a guess, made by putting other elements into another crystal's structure, and relaxing or resizing it with learned potentials"}, "values": {"stable_charges": null, "transition_levels": null, "formation_energy_with_fermi_level_at_valence_band_top_eV": null, "formation_energy_with_fermi_level_in_mid_gap_eV": null}, "ground_state": {"method": "r²SCAN", "program": "our DFT code", "energy_above_hull_meV_per_atom": 0, "magnetic_order": "none"}, "notes_on_the_results": {"notes": ["The band edges are HSE06's, by our DFT code, 4.4 eV apart. Aligned by the mean electrostatic potential, HSE06's valence-band top lies 1.58 eV below r²SCAN's, and its conduction-band bottom 0.76 eV above r²SCAN's, whose gap is 2.07 eV with the supercell's settings. Unless it is said below, a deep level stays put while those edges move, so its depth changes by that edge's shift.", "The defect's levels aren't settled, since at a charge of 0 a run didn't finish or didn't settle.", "The study goes on without counting those runs of the defect, so none of the numbers below is settled. As the Fermi level rises through the gap, the defect's charge goes from +1 to 0, then −1, then −2. (+1/0) lies 0.78 eV above the valence-band top and 3.62 eV below the conduction-band bottom. (0/−1) lies 2.41 eV above the valence-band top and 1.99 eV below the conduction-band bottom. (−1/−2) lies 3.51 eV above the valence-band top and 0.89 eV below the conduction-band bottom. But one of the defect's orbitals is on the border between those that move with their band edge and those that don't, which leaves its donor level (between 3.62 and 4.40 eV below the conduction-band bottom) unsettled.", "At a charge of −2, with one unpaired electron and 74% of the atoms' spin on two Co and one O, its 4 nearest O (at first 1.46 to 1.53 Å away) move by 0.1 to 0.4 Å outwards. At a charge of −1, with two unpaired electrons and 78% of the atoms' spin on two Co and two O, its 4 nearest O (at first 1.46 to 1.53 Å away) move by 0.1 to 0.3 Å outwards. At a charge of 0, with three unpaired electrons and 88% of the atoms' spin on four Co and three O, its 4 nearest O (at first 1.46 to 1.53 Å away) move about 0.3 Å outwards. At a charge of +1, its 4 nearest O (at first 1.46 to 1.53 Å away) move about 0.3 Å outwards.", "Formation energy, not settled: 2.76 eV with the Fermi level in mid-gap (1.98 eV at the valence-band top and −0.11 eV at the conduction-band bottom), under the conditions of growth that favour the defect most, with a chemical potential, counted from the element at 0 K, of −5.15 eV for B, in equilibrium with O₂ gas at 1000 K and 1 bar, solid Mg₃(BO₃)₂ from the Materials Project and solid MgCo₂O₄ from the Materials Project. Under the conditions that favour it least, it costs 0.87 eV more. Where the energy is below zero, the defect would form until it had moved the Fermi level.", "At a charge of −1 the defect can capture a hole from the valence-band top, which frees 2.41 eV. Its luminescence isn't settled, since its levels aren't, so these numbers are only for information. The atoms then move, by 0.8 amu^½ Å in mass-weighted distance, and give 0.40 eV to phonons, so the emission peaks at 2.02 eV. Of that relaxation, 0.19 eV is the correction for the cell's size, mostly for the ions' polarisation beyond it. The motion and its forces are only those within the cell. By the forces that set off that motion, the phonons' mean energy is 72 meV, and so the Huang–Rhys factor is 5.5. That makes the band 0.40 eV wide at half its height in the cold, and 0.42 eV at 300 K. The two states' parabolas cross 2.6 eV up, which is the classical barrier to capture without light. Any error in HSE06's gap passes into these energies.", "At a charge of +1 and 0 at least one starting structure didn't settle, or rearranged the whole cell, and is left out. At a charge of −1 or above, the vacancy's holes can bond the anions around it in many ways. So further starting structures brought those anions together, or moved one towards the empty site. The most promising new structures, if any, were also relaxed in r²SCAN, and count where it finds them clearly lower. A still lower one isn't ruled out. This method has missed carriers that trap themselves on low-spin Co in its oxides, so it may miss one on Co here, and a level near a band edge may in truth be deeper. Not every starting structure settled in the search for a distortion that traps a hole at a charge of −3, so a lower state at a charge of −2 may have been missed. (+1/0) lies inside r²SCAN's own valence band, and is in the gap only if it really stays put while that edge moves to HSE06's.", "Each charge's spin was chosen at a k-point that splits degenerate levels, and in PBEsol unless another came close there, so a higher one may be the true one. The host's Co may turn high-spin beside a defect, which wasn't sought, so lower states may have been missed."], "on_the_method": {"known_error": "This sort of defect wasn't checked systematically, but donors' levels deeper than 0.1 eV were 0.4 eV from measured ones on average, and anion vacancies' 0.6 eV; formation energies were 0.5 eV off for Schottky and Frenkel pairs, nearly all in halides, and a like calculation of neutral oxygen vacancies was 0.8 eV off."}}, "run_times": {"this_property": ["Our DFT code, r²SCAN single point (28 atoms, 40 k-points): 10 s on 4 vCPUs (Intel Xeon).", "Our DFT code, HSE06 single point with band energies (28 atoms, 48 k-points, bands at 2 k-points): 2.0 min on 16 vCPUs (Intel Xeon).", "Our DFT code, r²SCAN single point with band energies (28 atoms, 105 k-points, bands at 4 k-points): 15 s on 4 vCPUs (Intel Xeon).", "Our DFT code, r²SCAN DFPT Γ-point phonons, permittivity and Born charges with their ground state (28 atoms, 60 k-points, further k-points of its own for the field's response): 1.7 min on 16 vCPUs (Intel Xeon).", "pydefect, finite-size charge corrections, 39 runs: 2 to 4 s each on 4 vCPUs, summing to 1.7 min.", "Its runs, timed or not, include those on the perfect crystal, and any on an element, but not those behind its hull of competing phases."]}}